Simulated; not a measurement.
{"formula": "Mg3BiN", "space_group": "Pm-3m", "property": "Bader charges", "method": {"name": "r²SCAN, with Bader's analysis of the density", "program": "our DFT code", "known_error": "In our tests on over 100 crystals, our DFT code's and VASP's mean charges of an element differed by 0.01 e in the median, and by about 0.3 e at most, in perchlorates, where our DFT code's match a calculation with all the electrons."}, "notes": ["A Bader charge is not an oxidation state: in a salt it's usually smaller, and in an alloy it also counts how the atoms share the space.", "Our own script averages the atoms' charges, and gives any maximum of the density on a bond between two like atoms of a non-metal or metalloid to those atoms.", "The values leave out spin–orbit coupling.", "The remaining notes are on the crystal's structure and ground state.", "Without spin–orbit coupling, the gap in r²SCAN of a compound of Pb, Bi or Po can be far wider than the real one, as it is in PbTe and Bi₂Te₃.", "With spin–orbit coupling a gap in r²SCAN is usually too narrow, so it needn't be nearer the real one than the gap without."], "structure": {"cell": {"a": 4.396}, "sites": [["Mg", "3c", 0, 0.5, 0.5], ["Bi", "1a", 0, 0, 0], ["N", "1b", 0.5, 0.5, 0.5]], "relaxed_in": "r²SCAN", "starting_structure": "a calculated one from the Open Quantum Materials Database"}, "values": {"mean_charges_e": {"Mg": 1.65, "Bi": -2.43, "N": -2.53}, "mean_basin_volumes_Å3": {"Mg": 5.9, "Bi": 46.2, "N": 21.1}}, "ground_state": {"method": "r²SCAN", "program": "our DFT code", "energy_above_hull_meV_per_atom": 0, "magnetic_order": "none"}, "run_times": {"this_property": ["Our DFT code, r²SCAN single point with Bader charges (5 atoms, 500 k-points): 3 s on 4 vCPUs (AMD EPYC)."]}}